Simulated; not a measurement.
{"formula": "Ca2ZnBi2", "space_group": "P2_1/c", "property": "orbital make-up of the electronic states", "method": {"name": "r²SCAN+rVV10, with Löwdin's projections of the states", "program": "our DFT code", "known_error": "In our tests on 61 crystals, our DFT code and VASP agreed within 0.05 eV on a centre and 1 point on a share nine times in ten, but another choice of orbitals often changes a share by 10 to 60% of itself, and typically moves a centre by 0.1 eV, or by 0.3 for an early metal's d and 0.7 for a metal's p."}, "notes": ["Our DFT code projects the states on free atoms' orbitals, made orthogonal by Löwdin's method, and our own script averages over energy, so counts and shares are approximate.", "A shell's centre is the mean energy of the middle 80% of its filled states, over all its element's atoms, and its marks are the means around their 10% and 90% points. Its count includes its share of the bonds, so a formally empty shell has one too.", "In our tests against measurement (in arXiv:1505.05245 and arXiv:2007.11150), r²SCAN put the d states of Zn and Cd 1.6 to 3.2 eV too high.", "Energies are from the valence-band top, and states are counted down to −17 eV. A shell may have gaps between its marks, so its centre is a mean and needn't be a level. Weight in a distant band can pull a mark far out, and the centre too.", "The shares of the highest filled and the lowest empty state are means over any states that are degenerate with them. Those within 0.3 eV can differ, since a flatter band nearby can outweigh that state.", "The rest of the states lies in shells that aren't named, such as most elements' outer s, or in no orbital, as between the atoms. Most metals' empty p shells aren't projected on, so their neighbours' counts and shares take in part of that weight.", "The empty d shell of Ca is projected on for the shares, and not for the counts.", "The d shell of Ca is wide enough to take in part of the neighbours' states, so its weight in the filled states can be too high.", "These states are calculated without spin–orbit coupling, which would split Bi 6p, and could mix or swap the make-up of the band edges.", "The remaining notes are on the crystal's structure and ground state.", "Without spin–orbit coupling, the gap in r²SCAN+rVV10 of a compound of Pb, Bi or Po can be far wider than the real one, as it is in PbTe and Bi₂Te₃.", "With spin–orbit coupling a gap in r²SCAN+rVV10 is usually too narrow, so it needn't be nearer the real one than the gap without."], "values": {"filled_shells": {"Zn 3d": {"electrons_per_atom": 10.0, "centre_eV": -7.94, "lower_mark_eV": -8.0, "upper_mark_eV": -7.9}, "Bi 6s": {"electrons_per_atom": 1.8, "centre_eV": -11.07, "lower_mark_eV": -11.7, "upper_mark_eV": -8.6}, "Bi 6p": {"electrons_per_atom": 4.7, "centre_eV": -2.3, "lower_mark_eV": -4.6, "upper_mark_eV": -1.1}}, "shares_within_0.3_eV_of_the_valence_band_top_percent": {"Bi 6p": 86, "Ca 3d": 10, "Zn 3d": 1, "the rest": 3}, "shares_within_0.3_eV_of_the_conduction_band_bottom_percent": {"Ca 3d": 44, "Bi 6p": 19, "Bi 6s": 2, "the rest": 36}, "shares_of_the_highest_filled_state_percent": {"Bi 6p": 93, "Ca 3d": 4, "Zn 3d": 1, "the rest": 2}, "shares_of_the_lowest_empty_state_percent": {"Ca 3d": 49, "Bi 6p": 24, "Bi 6s": 1, "the rest": 25}}, "structure": {"cell": {"a": 9.283, "b": 8.057, "c": 7.826, "beta": 89.88}, "sites": [["Ca", "4e", 0.0977, 0.2423, 0.0024], ["Ca", "4e", 0.3587, 0.7179, 0.507], ["Zn", "4e", 0.3806, 0.0822, 0.6746], ["Bi", "4e", 0.1295, 0.5711, 0.2447], ["Bi", "4e", 0.3655, 0.0913, 0.2776]], "relaxed_in": "r²SCAN+rVV10", "starting_structure": "a calculated one from the Alexandria database"}, "ground_state": {"method": "r²SCAN+rVV10", "program": "our DFT code", "energy_above_hull_meV_per_atom": 17, "magnetic_order": "none"}, "notes_on_the_results": {"notes": ["The remaining notes are on the crystal's structure and ground state.", "Another structure of this formula, one from OQMD in space group Cmc2_1, lies 9 meV per atom below the crystal.", "Spin–orbit coupling takes the ground state's density of states at the Fermi level from 0.00 to 0.13 per eV per atom."]}, "run_times": {"this_property": ["Our DFT code, r²SCAN+rVV10 single point with density of states, 2 runs (20 atoms, 4×4×4 k-mesh, 294-point k-mesh for the density of states): 73 to 78 s each on 16 vCPUs (AMD EPYC).", "Of these, the runs added for the analysis of the shells (methods run: r²SCAN+rVV10) used 19 vCPU-minutes.", "Of these, the runs added for the analysis of the band edges (methods run: r²SCAN+rVV10) used 21 vCPU-minutes.", "A calculation may also rest on runs that weren't added for it."]}}